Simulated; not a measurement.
{"formula": "CaRh2Ga3", "space_group": "Cmcm", "property": "core-level binding energy in X-ray photoemission", "of": {"line": "Ca 2p3/2"}, "method": {"name": "HSE06 without the valence electrons' spin–orbit coupling, with a core electron lifted to the Fermi level on one atom in a supercell of 48 atoms, and the valence electrons relaxed (ΔSCF)", "program": "dft", "known_error": "In our tests without moments, this calculation in HSE06 missed 25 measured lines of B to Ti by 0.45 eV on average, mostly on the low side."}, "notes": ["The energies are the calculation's own, with no measured line to set their scale. In the supercell, the DFT code's search for a lower state of the electrons was off. Satellites, vibrations and surfaces are left out."], "values": {"binding_energy_from_the_fermi_level_eV": 345.22, "counted_from": "the Fermi level"}, "structure": {"cell": {"a": 9.726, "b": 7.792, "c": 5.639}, "sites": [["Ca", "4c", 0, 0.1528, 0.25], ["Rh", "8e", 0.2904, 0, 0], ["Ga", "4c", 0, 0.5431, 0.25], ["Ga", "8g", 0.1825, 0.78, 0.25]], "relaxed_in": "r²SCAN", "starting_structure": "a calculated one from the Open Quantum Materials Database"}, "ground_state": {"method": "r²SCAN", "program": "dft", "energy_above_hull_meV_per_atom": 0, "magnetic_order": "none"}, "notes_on_the_results": {"notes": ["The same calculation in plain r²SCAN gives 347.70 eV. Part of that difference is the core's own, and alike in all of the element's crystals."]}, "run_times": {"this_property": ["HSE06 single point (12 atoms, 144 k-points): 59 s on 16 vCPUs (AMD EPYC).", "HSE06 ΔSCF core-level binding energy from a ground state and a spin-polarised core-hole run (48 atoms, 36 k-points): 45 min on 32 vCPUs (AMD EPYC).", "r²SCAN single point (12 atoms, 144 k-points): 21 s on 4 vCPUs (Intel Xeon).", "r²SCAN ΔSCF core-level binding energy from a ground state and a spin-polarised core-hole run (48 atoms, 36 k-points): 3.8 min on 16 vCPUs (AMD EPYC).", "Together these used 26 vCPU-hours."]}}